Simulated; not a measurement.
{"formula": "NaPbCrF6", "space_group": "P-31c", "property": "magnetic ground state among collinear orders", "method": {"name": "r²SCAN+U (U = 1 eV on Cr)", "program": "dft", "known_error": "On oxides and halides with a U in our tests, it told rightly whether a magnet has a net moment or is an antiferromagnet in 158 of 184, missed measured ordered moments by 0.3 μB on average, and gave an order to 10 of 11 that really have none. Its competing phases and elements may have used any of our builds. Put on one zero, their energies agreed within 0.13 meV per atom in nine of ten, but about one magnetic run in fifty ended in another state."}, "notes": ["The moments are spins alone, and a site's is that within a sphere whose radius is about 0.4 of its atom's shortest bond.", "The values with spin–orbit coupling rest on a further run, with no atom moved and the spins started along c. All the others leave it out.", "In our tests on five chlorides and bromides, the gap in r²SCAN with a U was up to 1.5 eV too narrow. We have tested no fluoride, whose gap may be several eV too narrow.", "With spin–orbit coupling a gap in r²SCAN+U is usually too narrow, so it needn't be nearer the real one than the gap without."], "caution": "Some of these results are doubtful; see the notes after them.", "structure": {"cell": {"a": 5.546, "c": 10.08}, "sites": [["Na", "2c", "1/3", "2/3", 0.25], ["Pb", "2b", 0, 0, 0], ["Cr", "2d", "2/3", "1/3", 0.25], ["F", "12i", 0.0457, 0.3842, 0.6422]], "relaxed_in": "r²SCAN+U (U = 1 eV on Cr)", "starting_structure": "a calculated one from the Alexandria database"}, "values": {"magnetic_order": "ferromagnetic", "kind_of_order_is_decided_in_this_method": false, "net_moment_μB_per_formula_unit": 3.0, "magnetisation_T": 0.26, "site_moments_μB": {"Cr": 2.41}, "with_spin_orbit": {"sizes_of_spin_moments_μB": {"Cr": 2.41}, "net_spin_moment_μB_per_formula_unit": 3.0}, "without_it_on_the_same_k_points": {"sizes_of_spin_moments_μB": {"Cr": 2.41}, "net_spin_moment_μB_per_formula_unit": 3.0}}, "ground_state": {"method": "r²SCAN+U", "program": "dft", "energy_above_hull_meV_per_atom": 13}, "notes_on_the_results": {"notes": ["The lowest orders that were compared lie within 1 meV per magnetic atom of each other, so in this method the crystal would order only below about 10 K, if at all, unless other pairs of spins couple more strongly.", "The magnetic order is undecided, since the lowest states are too close to rank with confidence. One of them has opposed spins and no net moment, and the values are for another.", "This is the lowest state found from seven collinear starts. The gap depends on the order: in r²SCAN+U and on the same k-points, another state, with opposed spins and no net moment, has a gap that is 0.29 eV wider."]}}